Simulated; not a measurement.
{"series": "Permittivity and gap: perovskite AZrO₃ with 1 Mg for A in 8 formula units, stress-free", "what_changes": "A", "about": "These values are gathered from the members' own records, and the series may have further members that aren't given here. A pair of members is compared in the methods that have both. The methods disagree on it if two put it in opposite orders, each by more than any stated margin, and it's otherwise too close to tell if one is within that margin. Signs are counted likewise. A percentage is null where the mean size is within the margin. Agreement between methods doesn't show that they're right.", "quantities": [{"quantity": "1000 over the mean static permittivity", "methods_and_checks": ["DFT in VASP at 0 K, in small ordered cells, from structures that the learned potential PET-MAD proposed. Each functional has its own relaxations. A ferroelectric cell's permittivity is that of one frozen domain. So a dopant or strain that makes it more polar can lower it here, and yet raise it at room temperature, by bringing the Curie point nearer. No such permittivity has a check against measurements. Of the checks against measurements that bear on such cells, r²SCAN+rVV10 passed 2 and missed 1, as the members' records say. It missed the check of changes with doping and alloying. A doped cell is one arrangement in one shape of cell, either of which can decide the sign of a change."], "members": [{"member": "Ba", "note": "By formal charges, its ions' shifts give a polarisation in µC/cm² of 17.1 in r²SCAN+rVV10, 17.6 in PBEsol and 17.6 in the LDA. Its own record lists a doubt.", "r²SCAN+rVV10": 30.2, "PBEsol": 26.9, "LDA": 29.7}, {"member": "Sr", "note": "By formal charges, its ions' shifts give a polarisation in µC/cm² of 15.3 in r²SCAN+rVV10, 15.9 in PBEsol and 15.9 in the LDA. Its own record lists a doubt.", "r²SCAN+rVV10": 32.7, "PBEsol": 30.5, "LDA": 33.9}], "agreement": {"margin": 0.5, "all methods": {"on_each_member's_sign": {"agree": 2, "disagree": 0}, "on_each_pair's_order": {"agree": 1, "disagree": 0}}, "PBEsol against r²SCAN+rVV10": {"on_each_member's_sign": {"agree": 2, "disagree": 0}, "on_each_pair's_order": {"agree": 1, "disagree": 0}, "mean_difference": -2.75, "mean_absolute_difference_as_percent_of_the_mean_size": 8.7, "mean_absolute_difference_in_changes_between_members_as_percent_of_their_mean_size": 44.0}, "LDA against r²SCAN+rVV10": {"on_each_member's_sign": {"agree": 2, "disagree": 0}, "on_each_pair's_order": {"agree": 1, "disagree": 0}, "mean_difference": 0.35, "mean_absolute_difference_as_percent_of_the_mean_size": 2.7, "mean_absolute_difference_in_changes_between_members_as_percent_of_their_mean_size": 68.0}}}, {"quantity": "the permittivity between fields of ±1 MV/cm along the most polarisable axis", "methods_and_checks": ["DFT in VASP at 0 K, in small ordered cells, from structures that the learned potential PET-MAD proposed. Each functional has its own relaxations. For such cells it has no check against measurements. A doped cell is one arrangement in one shape of cell, either of which can decide the sign of a change."], "members": [{"member": "Ba", "note": "Its own record lists a doubt.", "r²SCAN+rVV10": 33.8, "PBEsol": 38.2, "LDA": 34.6}, {"member": "Sr", "note": "Its own record lists a doubt.", "r²SCAN+rVV10": 31.0, "PBEsol": 33.8, "LDA": 30.5}], "agreement": {"margin": 1.0, "all methods": {"on_each_member's_sign": {"agree": 2, "disagree": 0}, "on_each_pair's_order": {"agree": 1, "disagree": 0}}, "PBEsol against r²SCAN+rVV10": {"on_each_member's_sign": {"agree": 2, "disagree": 0}, "on_each_pair's_order": {"agree": 1, "disagree": 0}, "mean_difference": 3.6, "mean_absolute_difference_as_percent_of_the_mean_size": 11.1, "mean_absolute_difference_in_changes_between_members_as_percent_of_their_mean_size": 57.1}, "LDA against r²SCAN+rVV10": {"on_each_member's_sign": {"agree": 2, "disagree": 0}, "on_each_pair's_order": {"agree": 1, "disagree": 0}, "mean_difference": 0.15, "mean_absolute_difference_as_percent_of_the_mean_size": 2.0, "mean_absolute_difference_in_changes_between_members_as_percent_of_their_mean_size": 46.4}}}, {"quantity": "the gap, in eV", "methods_and_checks": ["DFT in VASP at 0 K, in small ordered cells, from structures that the learned potential PET-MAD proposed. Each functional has its own relaxations, but for the hybrids and any G₀W₀, which are on the r²SCAN+rVV10 structures. Of the checks against measurements that bear on such cells, HSE06 passed 1 and missed none, as the members' records say. A doped cell is one arrangement in one shape of cell, either of which can decide the sign of a change."], "members": [{"member": "Ba", "note": "Its own record lists a doubt.", "r²SCAN+rVV10": 3.94, "PBEsol": 3.42, "LDA": 3.44, "HSE06": 4.96, "dielectric-dependent hybrid": 5.32}, {"member": "Sr", "note": "Its own record lists a doubt.", "r²SCAN+rVV10": 4.3, "PBEsol": 3.77, "LDA": 3.82, "HSE06": 5.37, "dielectric-dependent hybrid": 5.82}], "agreement": {"margin": 0.02, "all methods": {"on_each_member's_sign": {"agree": 2, "disagree": 0}, "on_each_pair's_order": {"agree": 1, "disagree": 0}}, "PBEsol against r²SCAN+rVV10": {"on_each_member's_sign": {"agree": 2, "disagree": 0}, "on_each_pair's_order": {"agree": 1, "disagree": 0}, "mean_difference": -0.525, "mean_absolute_difference_as_percent_of_the_mean_size": 12.7, "mean_absolute_difference_in_changes_between_members_as_percent_of_their_mean_size": 2.8}, "LDA against r²SCAN+rVV10": {"on_each_member's_sign": {"agree": 2, "disagree": 0}, "on_each_pair's_order": {"agree": 1, "disagree": 0}, "mean_difference": -0.49, "mean_absolute_difference_as_percent_of_the_mean_size": 11.9, "mean_absolute_difference_in_changes_between_members_as_percent_of_their_mean_size": 5.6}, "HSE06 against r²SCAN+rVV10": {"on_each_member's_sign": {"agree": 2, "disagree": 0}, "on_each_pair's_order": {"agree": 1, "disagree": 0}, "mean_difference": 1.05, "mean_absolute_difference_as_percent_of_the_mean_size": 25.4, "mean_absolute_difference_in_changes_between_members_as_percent_of_their_mean_size": 13.9}, "dielectric-dependent hybrid against r²SCAN+rVV10": {"on_each_member's_sign": {"agree": 2, "disagree": 0}, "on_each_pair's_order": {"agree": 1, "disagree": 0}, "mean_difference": 1.45, "mean_absolute_difference_as_percent_of_the_mean_size": 35.2, "mean_absolute_difference_in_changes_between_members_as_percent_of_their_mean_size": 38.9}}}]}